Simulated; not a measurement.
{"formula": "Cu2Al3", "space_group": "P-3m1", "property": "plasma frequency and Fermi velocity", "method": {"name": "r²SCAN", "program": "The DFT code and BoltzTraP2 26.3.1", "known_error": "In our tests on 28 metals, its plasma frequencies missed the measured ones by 13% in the median and were mostly too high, most of all in the magnets Fe and FeSn, at 1.7 and 2.6 times the measured."}, "notes": ["BoltzTraP2 interpolated the bands from 336 irreducible k-points. The sums over the Fermi surface are at 300 K, without spin–orbit coupling. The plasma frequency is Drude's, unscreened. All electrons are taken to have one mean free path λ, which isn't calculated. Correlations that make electrons heavier are left out."], "structure": {"cell": {"a": 4.102, "c": 4.988}, "sites": [["Cu", "2d", "1/3", "2/3", 0.1598], ["Al", "1a", 0, 0, 0], ["Al", "2d", "1/3", "2/3", 0.6499]], "relaxed_in": "r²SCAN", "starting_structure": "a calculated one from the Materials Project"}, "values": {"plasma_frequency_eV": 6.21, "rms_fermi_velocity_1e5_m_per_s": 10.6, "resistivity_times_mean_free_path_1e-16_ohm_m2": 14.0, "lowest_plasma_frequency_eV": 5.78, "highest_plasma_frequency_eV": 6.41, "resistivity_times_mean_free_path_along_best_axis_1e-16_ohm_m2": 13.4, "resistivity_times_mean_free_path_along_worst_axis_1e-16_ohm_m2": 15.5}, "ground_state": {"method": "r²SCAN", "program": "dft", "energy_above_hull_meV_per_atom": 30, "magnetic_order": "none"}, "notes_on_the_results": {"notes": ["The plasma frequency is 6.41 eV in the ab plane and 5.78 along c, with a root mean square of 6.21.", "The resistivity times λ is 13.4 × 10⁻¹⁶ Ω m² in the ab plane and 15.5 along c, with a harmonic mean of 14.0."]}, "run_times": {"this_property": ["r²SCAN single point with band energies, 3 runs (5 atoms, 800 k-points): from 8 s (bands at 131 k-points) to 14 s (bands at 320 k-points) on 4 vCPUs (AMD EPYC), summing to 33 s.", "BoltzTraP2, band interpolation and Boltzmann transport, 2 runs (5 atoms): 10 s (5 bands, 336 irreducible k-points) and 15 s (6 bands, 131 irreducible k-points) on 4 vCPUs (AMD EPYC).", "Together these used 3.9 vCPU-minutes."]}}